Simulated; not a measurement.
{"formula": "MgZnO2", "space_group": "Pmc2_1", "property": "infrared spectrum", "method": {"name": "r²SCAN, from the harmonic vibrations at Γ and the Born charges", "program": "dft", "known_error": "In our tests of r²SCAN on 200 measured infrared and Raman lines of 41 crystals, half of the frequencies were within 1.6% and nine in ten within 7%, soft ones worst, but no intensity was compared with a measurement."}, "notes": ["By symmetry, the optical modes are 4A2, seen in Raman spectra alone; and 7A1 + 3B1 + 7B2, seen in both Raman and infrared spectra.", "The lines are at their harmonic, transverse frequencies. Stability away from Γ wasn't calculated. Intensities are areas, averaged over directions and for a mole of the formula as it's written. A relative one has the largest as 100, and is null where symmetry forbids the line. Brackets give the direction of the field that is absorbed. Only the main shares of the kinetic energy are given. A line with no motion named may still stretch bonds.", "The remaining notes are on the crystal's structure and ground state.", "The gap in r²SCAN is typically 20 to 30% too narrow, by our tests."], "structure": {"cell": {"a": 3.265, "b": 5.614, "c": 5.153}, "sites": [["Mg", "2a", 0, 0.1706, 0], ["Zn", "2b", 0.5, 0.3329, 0.5002], ["O", "2a", 0, 0.1638, 0.6163], ["O", "2b", 0.5, 0.3324, 0.1146]], "relaxed_in": "r²SCAN", "starting_structure": "an ordered model of a disordered alloy, made by putting other elements into a structure from the Materials Project or the Crystallography Open Database and relaxing it with the learned potential PET-OMat"}, "values": {"infrared_active_lines": 17, "strongest_line_cm-1": 429, "its_intensity_km_per_mol": 567, "total_intensity_km_per_mol": 2003, "highest_polar_longitudinal_frequency_cm-1": 671, "lines": [{"frequency_cm-1": 99, "symmetry": "A2", "relative_intensity": null, "raman_active": true, "kinetic_energy": "Zn 85%"}, {"frequency_cm-1": 122, "symmetry": "A1 (∥ c)", "relative_intensity": 0, "raman_active": true, "kinetic_energy": "Zn 69%, O 18%"}, {"frequency_cm-1": 151, "symmetry": "A2", "relative_intensity": null, "raman_active": true, "kinetic_energy": "Mg 61%, O 37%"}, {"frequency_cm-1": 158, "symmetry": "B2 (∥ b)", "relative_intensity": 0, "raman_active": true, "kinetic_energy": "Zn 76%"}, {"frequency_cm-1": 191, "symmetry": "B1 (∥ a)", "relative_intensity": 2, "raman_active": true, "kinetic_energy": "Mg 40%, Zn 36%, O 24%"}, {"frequency_cm-1": 236, "symmetry": "A1 (∥ c)", "relative_intensity": 4, "raman_active": true, "kinetic_energy": "Mg 40%, Zn 38%, O 22%"}, {"frequency_cm-1": 297, "symmetry": "B2 (∥ b)", "relative_intensity": 4, "raman_active": true, "kinetic_energy": "Zn 41%, Mg 34%, O 25%"}, {"frequency_cm-1": 345, "symmetry": "A1 (∥ c)", "relative_intensity": 1, "raman_active": true, "kinetic_energy": "Mg 43%, Zn 31%, O 26%"}, {"frequency_cm-1": 366, "symmetry": "B2 (∥ b)", "relative_intensity": 1, "raman_active": true, "kinetic_energy": "Mg 51%, O 27%, Zn 22%"}, {"frequency_cm-1": 417, "symmetry": "A2", "relative_intensity": null, "raman_active": true, "kinetic_energy": "O 87%", "motion": "stretches Zn–O"}, {"frequency_cm-1": 429, "symmetry": "A1 (∥ c)", "relative_intensity": 100, "raman_active": true, "kinetic_energy": "O 72%, Mg 23%", "motion": "stretches Zn–O"}, {"frequency_cm-1": 430, "symmetry": "B1 (∥ a)", "relative_intensity": 76, "raman_active": true, "kinetic_energy": "O 85%", "motion": "stretches Zn–O"}, {"frequency_cm-1": 451, "symmetry": "B2 (∥ b)", "relative_intensity": 47, "raman_active": true, "kinetic_energy": "O 68%, Mg 28%", "motion": "stretches Zn–O and Mg–O"}, {"frequency_cm-1": 477, "symmetry": "A1 (∥ c)", "relative_intensity": 10, "raman_active": true, "kinetic_energy": "O 76%, Mg 21%", "motion": "stretches Mg–O and Zn–O"}, {"frequency_cm-1": 501, "symmetry": "B2 (∥ b)", "relative_intensity": 53, "raman_active": true, "kinetic_energy": "O 61%, Mg 38%", "motion": "stretches Mg–O"}, {"frequency_cm-1": 517, "symmetry": "A1 (∥ c)", "relative_intensity": 4, "raman_active": true, "kinetic_energy": "O 67%, Mg 33%", "motion": "stretches Mg–O"}, {"frequency_cm-1": 535, "symmetry": "B2 (∥ b)", "relative_intensity": 6, "raman_active": true, "kinetic_energy": "O 93%", "motion": "stretches Mg–O"}, {"frequency_cm-1": 548, "symmetry": "A2", "relative_intensity": null, "raman_active": true, "kinetic_energy": "O 62%, Mg 38%", "motion": "stretches Mg–O"}, {"frequency_cm-1": 554, "symmetry": "B2 (∥ b)", "relative_intensity": 4, "raman_active": true, "kinetic_energy": "O 88%", "motion": "stretches Zn–O and Mg–O"}, {"frequency_cm-1": 555, "symmetry": "B1 (∥ a)", "relative_intensity": 39, "raman_active": true, "kinetic_energy": "O 64%, Mg 36%", "motion": "stretches Mg–O"}, {"frequency_cm-1": 558, "symmetry": "A1 (∥ c)", "relative_intensity": 3, "raman_active": true, "kinetic_energy": "O 93%", "motion": "stretches Mg–O and Zn–O"}]}, "ground_state": {"method": "r²SCAN", "program": "dft", "energy_above_hull_meV_per_atom": 51, "magnetic_order": "none"}, "notes_on_the_results": {"notes": ["The Born charges, as means over directions and each element's atoms, are 1.90 for Mg, 1.98 for Zn and −1.94 for O."]}, "run_times": {"this_property": ["r²SCAN DFPT Γ-point phonons, permittivity and Born charges with their ground state (8 atoms, 160 k-points, further k-points of its own for the field's response): 16 s on 16 vCPUs (AMD EPYC)."]}}